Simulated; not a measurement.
{"formula": "HgSe", "space_group": "F-43m", "property": "a structure, formation energy and energy above competing phases from up to four learned potentials", "method": {"name": "a look by learned potentials, starting from the crystal as relaxed in r²SCAN+rVV10", "program": "UPET 0.3.1; MACE 0.3.16; ASE 3.30", "run_in": "the learned potential PET-MAD", "as_run": ["Learned potentials relaxed the crystal again, with its symmetry kept, so the structure and all values here come from their relaxations and not from DFT's. They give no moments and no gap. This is PET-MAD's structure."], "in_general": "Up to four learned potentials, and not DFT, relax the crystal, its elements and its likeliest competing phases: PET-MAD 1.6 and PET-OMATPES, which learned r²SCAN, and PET-OMat and MACE-MPA-0, which learned PBE. The first that suits it gives the values. None has dispersion or tells magnetic orders apart. For nine in ten dense, nonmagnetic crystals, volume was within 1% of r²SCAN's, and energy above competing phases within 25 meV per atom. ASE relaxes each structure, and our own scripts compare their energies. A gas is taken as a solid, with a fixed correction to r²SCAN's gas in the potentials that learned that functional."}, "notes": ["potential | learned from | space group | volume (Å³ per atom) | formation energy (eV per atom) | height above the lowest mixture (meV per atom) | height above the formula's lowest other listed structure (meV per atom)", "Fixed settings of the potentials' relaxations of a crystal and its competing phases, unless a run says otherwise: BFGS moves the atoms and the cell together, in steps of up to 0.15 Å, until the forces are under 0.003 eV/Å or ten energies in a row lie within 0.04 meV per atom. It stops after 300 steps, or fewer in a cell of over 20 atoms, and has then settled only if its energy moved by under 2 meV per atom in the last fifth of those steps."], "structure": {"cell": {"a": 6.144}, "sites": [["Hg", "4a", 0, 0, 0], ["Se", "4c", 0.25, 0.25, 0.25]], "relaxed_in": "r²SCAN+rVV10", "starting_structure": "a measured one from the Crystallography Open Database"}, "values": {"volume_in_a_learned_potential_at_its_own_relaxed_structure_in_Å³_per_atom": 29.77, "formation_energy_in_a_learned_potential_at_its_own_relaxed_structures_in_eV_per_atom": -0.26, "energy_above_competing_phases_in_a_learned_potential_at_its_own_relaxed_structures_in_meV_per_atom": -121}, "notes_on_the_results": {"notes": ["Learned potentials relaxed the crystal again, with its symmetry kept, so the structure and all values here come from their relaxations and not from DFT's. They give no moments and no gap. This is PET-MAD's structure.", "Relaxed HgSe: space group F-43m, 2 atoms in the primitive cell, 29.77 Å³ per atom, 7.80 g/cm³", "{\"group\": \"F-43m\", \"cell\": {\"a\": 6.199}, \"sites\": [[\"Hg\", \"4a\", 0, 0, 0], [\"Se\", \"4c\", 0.25, 0.25, 0.25]]}", "Neighbours: Hg has 4 Se at 2.68 Å [HgSe₄ tetrahedron]. Se has 4 Hg at 2.68 Å.", "PET-MAD | r²SCAN | F-43m | 29.77 | −0.260 | −121 | 5", "PET-OMATPES | r²SCAN | F-43m | 29.67 | −0.242 | −124 | 1", "PET-OMat | PBE | F-43m | 30.82 | −0.190 | −126 | −1", "MACE-MPA-0 | PBE | F-43m | 31.10 | −0.216 | −133 | −4", "Each potential's energies are on its own scale. It relaxed the elements too, and the listed phases that were likeliest to compete: 3 compounds of other formulas and 2 other structures of this formula. In PET-MAD the energy above these competing phases is −121 meV per atom, which is the height above the mixture. The crystal lies within 5 meV per atom of the lowest other listed structure in that potential, which counts as a tie.", "In PET-MAD, the lowest mixture is 50% Hg₂Se (from our own calculations, space group C2/c) and 50% HgSe₂ (structure by analogy, space group Pa-3), by atoms. In PET-OMATPES and PET-OMat, it is 75% Hg₂Se (from our own calculations, space group C2/c) and 25% elemental Se (space group P3_121), by atoms. In MACE-MPA-0, it is 50% Hg₂Se (from Alexandria, space group Pnma) and 50% HgSe₂ (structure by analogy, space group Pa-3), by atoms. In PET-MAD and PET-OMATPES, the formula's lowest other listed structure is HgSe (from the Materials Project, space group P3_221). In PET-OMat and MACE-MPA-0, it is HgSe (structure by analogy, space group P6_3mc).", "Relaxing the crystal took 2 steps in PET-MAD, 2 steps in PET-OMATPES (from PET-MAD's result), 3 steps in PET-OMat and 3 steps in MACE-MPA-0."]}, "run_times": {"this_calculation": ["The learned potentials MACE-MPA-0, PET-MAD, PET-OMat and PET-OMATPES, relaxation in each, 10 runs: from 17 s (2 atoms) to 36 s (12 atoms) on 4 vCPUs (AMD EPYC), summing to 4.1 min."]}}